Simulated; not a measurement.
{"formula": "SnTe5", "space_group": "P2/m", "property": "Bader charges", "method": {"name": "r²SCAN+rVV10, with Bader's analysis of the density", "program": "our DFT code", "known_error": "In our tests on over 100 crystals, our DFT code's and VASP's mean charges of an element differed by 0.01 e in the median, and by about 0.3 e at most, in perchlorates, where our DFT code's match a calculation with all the electrons."}, "notes": ["Sites are numbered by element in the order of the structure's list, and are given only where an element's atoms differ by 0.05 e or more.", "A Bader charge is not an oxidation state: in a salt it's usually smaller, and in an alloy it also counts how the atoms share the space.", "Our own script averages the atoms' charges, and gives any maximum of the density on a bond between two like atoms of a non-metal or metalloid to those atoms.", "Electrons between the atoms, as in an electride, count as an atom's unless the density has a maximum there.", "The values leave out spin–orbit coupling."], "values": {"mean_charges_e": {"Sn": 0.67, "Te": -0.13}, "charges_of_unlike_sites_e": {"Te1": 0.13, "Te2": -0.2, "Te3": -0.19}, "mean_basin_volumes_Å3": {"Sn": 24.4, "Te": 33.7}}, "structure": {"cell": {"a": 5.629, "b": 4.244, "c": 8.106, "beta": 94.69}, "sites": [["Sn", "1a", 0, 0, 0], ["Te", "1f", 0, 0.5, 0.5], ["Te", "2m", 0.2882, 0, 0.3359], ["Te", "2n", 0.3327, 0.5, 0.8623]], "relaxed_in": "r²SCAN+rVV10", "starting_structure": "a calculated one from the Alexandria database"}, "ground_state": {"method": "r²SCAN+rVV10", "program": "our DFT code", "energy_above_hull_meV_per_atom": 42, "magnetic_order": "none"}, "run_times": {"this_property": ["Our DFT code, r²SCAN+rVV10 single point with Bader charges (6 atoms, 432 k-points): 12 s on 16 vCPUs (AMD EPYC)."]}}